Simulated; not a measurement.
{"film": "amorphous SiO₂ of low density", "guest": "Ca", "method": "Plane-wave PAW DFT in our DFT code, at Γ, in fixed periodic cells with one added atom of the guest. Many starts were proposed by a learned potential, and r²SCAN found every structure here, with a cutoff of 330 eV, coarse grids and a held total spin. Energies are single points at those structures, with a free spin and the program's search for lower electronic states, in r²SCAN, r²SCAN+rVV10 and PBEsol at 570 eV, and in HSE06 and DD-PBE0 at 510 eV. (The cutoffs are smooth, and the program's warnings quote their upper ends, 10% higher.) Another method may prefer another site, spin or path than r²SCAN's. DD-PBE0 is PBE0 with 1/ε∞ of exact exchange, here 0.51. A full shell with a wide gap was tested for a magnetic state only in r²SCAN. There is no spin–orbit coupling, and no thermal or zero-point term. A cell's highest filled and lowest empty Kohn–Sham levels are given where they lie at the guest, shifted for its images, which can put them outside the gap.", "cells": "The film is modelled by 5 periodic cells, with no surface, which were chosen from 12 for a low energy and a wide gap. Each was built from chosen groups, with no dangling bond, by Wooten, Winer and Weaire's bond switching on our own rough springs, at a chosen 1.8 g/cm³, so its chemistry is assumed, and a deposited film has more defects. The learned potential PET-MAD-S 1.6 then relaxed each, with or without a brief anneal, and kept whichever of 60 or more local disturbances lowered it, and r²SCAN+rVV10 relaxed it to zero stress. This record uses 2 of them.", "check_against_measurements": "We found no measured energy of solution or charge level to check these against. Ten ions' bonds in silica, two silicate glasses and As₂Se₃ were a mean of 3.7% from those in X-ray absorption, and mostly too long, which missed our mark of 3%. The measured ions have compensating charges nearby, which these lack, and six are in a glass of another composition.", "known_errors": "Cells scatter by a median 0.14 eV, and in 10 trials another seed's first search moved the stablest energy by a mean of 0.15 eV (each about 6% of a typical one), and at worst by 0.65 eV. In cells four times as large, 9 energies at charge +1 moved by a mean of 0.02 eV (about 1%), 16 at +2 by 0.10 eV (2%), and 10 at higher charges by 0.25 eV (5%), and at worst by 0.53 eV. About a tenth of charged sites have a potential that is centred away from the guest, and can be further off. VASP's r²SCAN, at the same structures, differed from 21 energies of solution by a mean of 0.04 eV (1.5%). A search twice as hard found a site over 0.1 eV lower for 16 of 81 charges, and ended that much higher for 3. Real films have rarer and deeper sites, and other defects, than a few small cells do, and their density may differ.", "film_alone": {"atoms_in_a_cell": {"Si": 36, "O": 72}, "density_g_per_cm3": 1.97, "r²SCAN_permittivity_at_Γ_as_a_median_of_three_cells": {"static": 3.31, "optical": 1.98}, "gap_at_Γ_eV": {"r²SCAN": 6.48, "r²SCAN+rVV10": 6.36, "PBEsol": 5.73, "HSE06": 7.53, "DD-PBE0": 10.99}}, "definitions": "An energy of solution is that of moving one atom from its own crystal (fcc Ca, relaxed in each semilocal method on a dense mesh), or from the vacuum, to the lowest site found in a cell. Any electrons go to or from the middle of that method's gap. A real contact sets another Fermi level, and each eV higher adds the charge × 1 eV, so a negative energy needn't mean that the metal dissolves. A charge is the whole cell's, and needn't be the guest's oxidation state. Its images are corrected by Kumagai and Oba's scheme. Charges from 0 to +2 were tried. A learned potential relaxed over 100 starts in a cell, in its voids and its bonds, and at each charge r²SCAN relaxed the lowest few and some others. The guest replaces no atom, so a slow reaction with the film could end lower. A charge has values only if r²SCAN leaves no loose electron, hole or spin in the film in at least half of the cells, though the film's own bonds may take up or give a pair of electrons. A level under 0 or over the gap lies in a band. Two of the film's atoms count as bonded up to 0.33 Å over their covalent radii's sum, unless both are Si, Ge, B or P and they share two or more N, O or C neighbours. A bond is listed as broken or made only if their distance also changes by over 0.5 Å, and a metal's contacts with metals, Si or Ge aren't listed.", "stablest_charge_at_mid-gap": {"r²SCAN": "+2", "r²SCAN+rVV10": "+2", "PBEsol": "+2", "HSE06": "+2", "DD-PBE0": "+2"}, "its_mean_energy_of_solution_eV": {"from_its_crystal": {"r²SCAN": -1.66, "r²SCAN+rVV10": -1.88, "PBEsol": -1.55}, "from_the_free_atom": {"r²SCAN": -3.76, "r²SCAN+rVV10": -4.12, "PBEsol": -3.66, "HSE06": -3.9, "DD-PBE0": -4.93}}, "mean_charge_levels_over_the_valence_edge_eV": {"r²SCAN": {"+2/0": 3.61}, "r²SCAN+rVV10": {"+2/0": 3.62}, "PBEsol": {"+2/0": 3.2}, "HSE06": {"+2/0": 4.49}, "DD-PBE0": {"+2/0": 6.88}}, "methods_agree_on": {"the_stablest_charge": true, "the_sign_from_its_crystal": true, "the_sign_from_the_free_atom": true}, "by_charge": {"0": {"mean_from_its_crystal_eV": {"r²SCAN": -0.91, "r²SCAN+rVV10": -1.01, "PBEsol": -0.88}, "mean_from_the_free_atom_eV": {"r²SCAN": -3.01, "r²SCAN+rVV10": -3.24, "PBEsol": -2.99, "HSE06": -2.44, "DD-PBE0": -2.16}, "r²SCAN_lowest_sites": {"cell 1": {"from_its_crystal_eV": -1.14, "film's_bonds_changed": {"broken": {"Si–O": 3}, "made": {"Si–O": 1}}, "neighbours_Å": "O 2.06, O 2.18, O 2.50, O 2.54, O 2.58", "cell's_moment_μB": 0, "atoms_within_3.6_Å_of_the_guest_xyz": "O -0.24 1.76 -1.05; O 1.33 -0.80 -1.53; O 1.89 -1.40 0.86; O -1.83 -1.66 -0.55; O -1.71 -0.79 1.75; Si 2.26 -1.78 -0.73; Si -1.85 -2.22 0.97; Si 0.79 2.37 -2.07; O -0.56 -3.13 1.22"}, "cell 2": {"from_its_crystal_eV": -0.67, "film's_bonds_changed": {"broken": {"Si–O": 1}}, "neighbours_Å": "O 2.08, O 2.30, O 2.44, O 2.49, O 2.60, O 2.87", "guest's_Bader_charge_e": 1.65, "cell's_moment_μB": 0, "highest_filled_level": {"over_the_film's_valence_edge_eV": 3.17, "share_on_the_guest": 0.01}, "atoms_within_3.6_Å_of_the_guest_xyz": "O -1.53 -0.91 1.08; O 1.58 0.27 1.65; O -0.20 2.12 1.18; O -0.32 1.53 -1.95; O -1.44 -1.36 -1.68; O 0.58 -2.67 -0.88; Si 0.90 1.72 2.55; O -2.22 2.40 -0.35; O 1.69 0.09 -2.84; Si -0.96 -2.89 -1.36; Si -1.89 2.07 -1.90; O -0.17 0.75 3.40; Si -1.61 2.91 1.10; Si 0.81 1.41 -3.15; Si 2.57 -0.82 2.33"}}}, "+1": {"mean_from_its_crystal_eV": {"r²SCAN": -0.7, "r²SCAN+rVV10": -0.87, "PBEsol": -0.45}, "mean_from_the_free_atom_eV": {"r²SCAN": -2.81, "r²SCAN+rVV10": -3.11, "PBEsol": -2.55, "HSE06": -2.49, "DD-PBE0": -2.88}, "r²SCAN_lowest_sites": {"cell 1": {"from_its_crystal_eV": -0.64, "charge_correction_in_that_eV": 0.46, "film's_bonds_changed": {"broken": {"Si–O": 1}}, "neighbours_Å": "O 2.07, O 2.47, O 2.51, O 2.53, O 2.70, O 2.70", "guest's_Bader_charge_e": 1.65, "cell's_moment_μB": 1.0, "guest's_Hirshfeld_moment_μB": 0.01, "highest_filled_level": {"over_the_film's_valence_edge_eV": 1.06, "share_on_the_guest": 0.01}, "lowest_empty_level": {"over_the_film's_valence_edge_eV": 3.92, "share_on_the_guest": 0.01}, "atoms_within_3.6_Å_of_the_guest_xyz": "O 1.94 0.72 -0.07; O 0.08 -2.12 -1.26; O -0.72 2.26 -0.81; O -0.43 1.05 2.26; O -0.30 -0.04 -2.68; O -2.44 -0.10 1.17; Si -2.04 1.24 2.06; Si -0.61 -1.65 -2.67; O 1.62 -3.02 0.60; Si 2.83 2.03 -0.16; Si 1.49 -3.02 -1.03; Si 0.51 3.14 -1.54; Si -2.29 2.70 -0.50"}, "cell 2": {"from_its_crystal_eV": -0.77, "charge_correction_in_that_eV": 0.45, "film's_bonds_changed": {"broken": {"Si–O": 1}}, "neighbours_Å": "O 2.09, O 2.42, O 2.44, O 2.44, O 2.59, O 2.85", "guest's_Bader_charge_e": 1.65, "cell's_moment_μB": 1.0, "guest's_Hirshfeld_moment_μB": 0.01, "highest_filled_level": {"over_the_film's_valence_edge_eV": 0.98, "share_on_the_guest": 0.0}, "lowest_empty_level": {"over_the_film's_valence_edge_eV": 3.85, "share_on_the_guest": 0.01}, "atoms_within_3.6_Å_of_the_guest_xyz": "O -1.50 -0.55 1.34; O 1.45 0.46 1.89; O -1.55 -1.19 -1.46; O -0.39 1.72 -1.69; O 0.48 -2.46 -0.66; O -0.26 2.42 1.48; O 1.59 0.30 -2.59; Si -1.06 -2.73 -1.16; Si 0.65 1.72 2.66; Si 0.72 1.64 -2.91; Si -1.96 2.27 -1.66; O -2.27 2.61 -0.10"}}}, "+2": {"mean_from_its_crystal_eV": {"r²SCAN": -1.66, "r²SCAN+rVV10": -1.88, "PBEsol": -1.55}, "mean_from_the_free_atom_eV": {"r²SCAN": -3.76, "r²SCAN+rVV10": -4.12, "PBEsol": -3.66, "HSE06": -3.9, "DD-PBE0": -4.93}, "r²SCAN_lowest_sites": {"cell 1": {"from_its_crystal_eV": -1.68, "charge_correction_in_that_eV": 1.75, "film's_bonds_changed": "none", "neighbours_Å": "O 2.34, O 2.37, O 2.40, O 2.44, O 2.48, O 2.57", "guest's_Bader_charge_e": 1.68, "cell's_moment_μB": 0, "atoms_within_3.6_Å_of_the_guest_xyz": "O -0.83 1.88 1.12; O 1.98 0.66 -1.13; O -0.26 0.52 -2.33; O 1.22 -1.61 1.38; O -2.35 -0.08 0.79; O -1.13 -2.21 0.66; Si 1.35 0.78 -2.67; Si 0.32 -2.94 0.93; Si -2.22 -1.46 1.64; Si -2.45 1.47 1.27; O 0.90 -3.39 -0.48; O 3.47 -0.52 0.67"}, "cell 2": {"from_its_crystal_eV": -1.63, "charge_correction_in_that_eV": 1.81, "film's_bonds_changed": "none", "neighbours_Å": "O 2.28, O 2.35, O 2.39, O 2.42, O 2.53, O 2.86", "guest's_Bader_charge_e": 1.69, "cell's_moment_μB": 0, "atoms_within_3.6_Å_of_the_guest_xyz": "O 1.56 1.36 -0.96; O -2.04 -1.16 -0.05; O 1.01 -0.04 2.17; O 0.69 -2.17 0.82; O -2.13 1.34 0.25; O -1.33 1.38 -2.13; Si 0.95 -1.68 2.39; Si -1.77 2.42 -0.94; Si -3.15 0.07 0.00; O -0.36 3.15 -0.65; O -0.65 -3.00 -1.21; Si 1.08 2.89 -1.39; O 2.72 -0.54 -1.99; Si 3.11 0.80 -1.22; O 1.66 2.44 1.76; Si 0.67 -3.38 -0.35; Si -2.17 -2.60 -0.90"}}}}, "run_times": ["the guest's starting places, by geometry alone, 2 runs: 9 to 10 s each on 4 vCPUs (AMD EPYC 9755).", "relaxations with a learned potential, and not DFT, 12 runs (109 atoms): 3 to 18 s each on one shared H100.", "relaxations at each charge, in r²SCAN at the searches' cutoff, in our DFT code, 2 runs (109 atoms): 54 to 56 s each on one H100.", "single points in r²SCAN, then r²SCAN+rVV10, then PBEsol, with the search for lower states, in our DFT code, 8 runs (108 to 109 atoms): 68 to 347 s each on 8 vCPUs (AMD EPYC, AMD EPYC 9755, Intel Xeon).", "single points in HSE06, then DD-PBE0, with the search for lower states, in our DFT code, 2 runs (108 atoms): 13 to 14 s each on one H200.", "single points in HSE06, then DD-PBE0, with the search for lower states, in our DFT code, 6 runs (109 atoms): 14 to 25 s each on one H100.", "relaxations of the film with the guest taken out, in r²SCAN at the searches' cutoff, in our DFT code, 2 runs (108 atoms): 368 to 473 s each on 4 vCPUs (AMD EPYC 9755).", "single points in r²SCAN, with the search for lower states, in our DFT code (108 atoms): 76 s on 8 vCPUs (AMD EPYC 9755).", "the free atom in r²SCAN, in our DFT code (1 atoms): 54 s on 8 vCPUs (AMD EPYC).", "the free atom in r²SCAN+rVV10, in our DFT code (1 atoms): 56 s on 8 vCPUs (AMD EPYC).", "the free atom in PBEsol, in our DFT code (1 atoms): 7 s on 8 vCPUs (AMD EPYC).", "the free atom in HSE06, in our DFT code (1 atoms): 33 s on 8 vCPUs (AMD EPYC).", "the free atom in DD-PBE0, in our DFT code (1 atoms): 59 s on 8 vCPUs (AMD EPYC 9755).", "the guest's own crystal, relaxed in r²SCAN, in our DFT code (1 atoms): 35 s on 8 vCPUs (AMD EPYC).", "the guest's own crystal, relaxed in r²SCAN+rVV10, in our DFT code (1 atoms): 47 s on 8 vCPUs (AMD EPYC).", "the guest's own crystal, relaxed in PBEsol, in our DFT code (1 atoms): 14 s on 8 vCPUs (AMD EPYC)."]}